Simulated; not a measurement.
{"formula": "YbCoB5O10", "space_group": "P2_1/c", "property": "magnetic ordering temperature, exchange couplings and magnons", "method": {"name": "r²SCAN+U (U = 2.3 eV on Co) fit to collinear orders' energies, with a classical Monte Carlo", "program": "The DFT code and UppASD 6.0.2", "known_error": "On oxides and fluorides with a U it was mostly too low, and came within a quarter of the measured ordering temperature for 7 of 9 in our first test but only 1 of 11 in a second, where it gave 0.1 to 2 times the measured one, and it was far too high for a ferromagnetic iodide."}, "notes": ["These values belong to the calculated collinear order, which may well not be the real one, and another order would have others.", "The Curie–Weiss temperature is much rougher than an ordering temperature, and can have the wrong sign where couplings compete.", "With a U the couplings and magnons may still be too strong. Classical spins order too low, which can hide that in the temperature.", "The remaining notes are on the crystal's structure and ground state.", "r²SCAN binds trivalent Yb too weakly, by about 0.6 eV for each Yb atom beyond its usual error, and divalent YbCl₂ by 0.4, in our tests against measurement. It also puts Yb's filled 4f levels too high, which narrows the gap of a compound of divalent Yb or closes it.", "Beside the open 4f shell of trivalent Ce, Eu or Yb, the gap in r²SCAN+U usually opens at the 4f levels, and was 4 to 8 times too narrow in our tests on five oxides.", "r²SCAN+U can choose the wrong magnetic order, or give one to a crystal that really has none."], "caution": "Some of these results are doubtful; see the notes after them.", "structure": {"cell": {"a": 8.485, "b": 7.597, "c": 12.191, "beta": 130.05}, "sites": [["Yb", "4e", 0.058, 0.1864, 0.2462], ["Co", "4e", 0.4681, 0.5977, 0.8683], ["B", "4e", 0.0815, 0.6763, 0.5996], ["B", "4e", 0.1503, 0.604, 0.9866], ["B", "4e", 0.2816, 0.0319, 0.0577], ["B", "4e", 0.3334, 0.5709, 0.2492], ["B", "4e", 0.4736, 0.1877, 0.9097], ["O", "4e", 0.024, 0.7336, 0.973], ["O", "4e", 0.1011, 0.113, 0.9235], ["O", "4e", 0.1143, 0.559, 0.8655], ["O", "4e", 0.1828, 0.6998, 0.2212], ["O", "4e", 0.2323, 0.5321, 0.6485], ["O", "4e", 0.3034, 0.5317, 0.117], ["O", "4e", 0.3093, 0.095, 0.7965], ["O", "4e", 0.3319, 0.6229, 0.5089], ["O", "4e", 0.4178, 0.1527, 0.4283], ["O", "4e", 0.4614, 0.1471, 0.144]], "relaxed_in": "r²SCAN+U (U = 2.3 eV on Co)", "starting_structure": "a measured one from the Crystallography Open Database"}, "values": {"neel_temperature_K": null}, "ground_state": {"method": "r²SCAN+U", "program": "dft", "energy_above_hull_meV_per_atom": 2, "magnetic_order": "antiferromagnetic", "kind_of_order_is_decided_in_this_method": false}, "notes_on_the_results": {"notes": ["The fit is too poor for any of the figures below to be given as a value. Such a misfit comes from couplings of more than two spins, from orbitals that are filled differently in different orders, or from longer couplings than could be fitted.", "The couplings are from the energies of collinear orders, with the relaxed crystal held. 45 runs were made, in cells of up to 136 atoms, of which 5 are left out, for moments that changed their sizes or directions. The k-meshes have 16 to 36 points.", "They are fitted to E = −Σ J e·e over pairs of unit vectors, so a positive J favours parallel spins. There are 7 couplings, out to 5.1 Å, which take in those of longer bonds. Of the couplings, 6 are too small to tell from none, and taken as none. The fit misses the energies by 1.5 meV per spin, where those energies span 9.9 meV per spin. The spins are Yb 1.0 and Co 3.0 μB, by the orders' net moments. Spin–orbit coupling is left out, and the functional describes the f moments of Yb badly, so what follows may be far from the truth.", "The chief couplings in meV, each with the first atom's number of such neighbours and how their spins lie: Yb–Co −1.30 (1 at 4.07 Å, opposed).", "All of one atom's couplings add up to: Yb +1.30, Co +1.30 meV. In such a sum each counts as positive where it favours this order. In the model, parallel spins lie 1.3 meV per spin above this order, with the structure held.", "In the model this order is stable against every small turn, so no spiral, canting or other order lies lower.", "In a classical Monte Carlo (UppASD) it is disordered even at a twenty-fifth of the 5.0 K of mean field, so no ordering temperature or magnons are given. Its couplings of over a twentieth of the strongest join the spins only into small groups. The Curie–Weiss temperature is −3.0 K for these classical spins.", "With the same couplings, quantum spins that all had one S would have mean-field and Curie–Weiss temperatures (S + 1)/S times as large as these classical ones. But the model's moments differ in size, and if the real spins do too, no such factor holds.", "The remaining notes are on the crystal's structure and ground state.", "The magnetic order is undecided, since the lowest states are too close to rank with confidence.", "The gap depends on the order: in r²SCAN+U and on the same k-points, another state, with a net moment of 2.0 μB per formula unit, has a gap that is 0.07 eV narrower.", "The ground state's band edges weren't searched for again with spin–orbit coupling, so its gap with that may be too wide."]}, "run_times": {"this_property": ["r²SCAN+U single point, 31 runs (spin-polarised): from 3.9 min (68 atoms, 36 k-points) to 40 min (136 atoms, 18 k-points) on 16 vCPUs, summing to 6.6 h.", "r²SCAN+U single point, 14 runs (spin-polarised): from 10 min (68 atoms, 36 k-points) to 2.3 h (136 atoms, 16 k-points) on 32 vCPUs, summing to 12 h.", "r²SCAN+U single point, with its SCF unconverged, 12 runs (136 atoms, spin-polarised): from 7.8 min to 36 min (both of those: 18 k-points) on 16 vCPUs, summing to 4.0 h.", "UppASD, classical Heisenberg Monte Carlo temperature scan with the model's ground state and spin waves (8 spins and 4 couplings per cell, supercells of some thousands of spins): 5 s on 16 vCPUs (AMD EPYC).", "Together these used 558 vCPU-hours."]}}